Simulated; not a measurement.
{"property": "the formation energy and dipole of a step, from a vicinal face", "crystal": "fcc Pb", "terrace": "(100)", "step": "the step along [011]", "vicinal_face": "(9 -1 1)", "PBEsol_sizes_ang": {"terraces' width": 15.69, "step's period": 3.49, "step's height": 2.46}, "series": ["The step along [011] on Pb(100), by the terraces' width", "The step along [011] between (100) terraces, on the (9 -1 1) faces of fcc crystals, by the crystal"], "method": "Plane-wave PAW DFT in VASP 6.6.1, in r²SCAN+rVV10, PBEsol, RPBE and LDA, with the dataset Pb_d (made for PBE), a cutoff of 400 eV and 0.3 eV of first-order Methfessel–Paxton smearing, from which the energies are extrapolated to none. In rVV10, b is 11.95. PBEsol relaxed the atoms, keeping their symmetry, until no force passed 0.010 eV/Å, with rough real-space projectors and 45 k-points in the whole zone. Each method's energy is a single point on that structure, stretched to the method's own bulk lattice, on 80 k-points in PBEsol and as dense a mesh in the others. Each slab's energy includes a small correction for the truncation of its Ewald sum. The runs have no spin. There is no spin–orbit, zero-point or thermal term. No reconstruction was tried, though some real faces and edges have one.", "definitions": "A vicinal face is a regular staircase of terraces and steps, each one layer high. The step's energy is the face's energy less that of its terraces, for each period or length of step, so it includes the steps' interaction at this spacing. The terraces' part is read from a straight line through the energies of relaxed flat slabs of 3 to 11 layers, whose single points have 1024 k-points, at as many Pb atoms for the area projected on the terrace. That fit, and the mean that gives the terrace's work function, weight the thicker slabs more. The dipole is the fall in the work function from the flat terrace's, times the face's area for each period of step and the vacuum's permittivity, and is positive with its positive end outward. Each slab was cut from the bulk crystal with a centre of inversion, so that its two faces are alike, and no atom is held. Lengths are in Å, and atoms are listed from the outermost in. Neighbours are those within 4.18 Å as cut. An atom's move and the mean change in its distances to them are from the slab as cut.", "known_errors": "This method missed our check against 13 measured step energies, some of which are free energies at high temperature. r²SCAN+rVV10's median error was 17% (PBEsol 11%, LDA 14%, RPBE 41%), within our mark of 20%, but only 61% of clearly different pairs came in the right order, where we asked for 80%. Its eight values on Cu, Ag, Pt and Pb were all within 20%, and two on TiN(100) within 31%. On Nb(110) it was five times the measured value, whose surface probably held oxygen. Its dipoles were 28% under the measured one on Cu(111), and 76% under on Pt(111). In PBEsol tests, steps' energies on Cu(111), Cu(100), Ru(0001), Mo(110) and Ir(111) stayed within ±1.5% in slabs 16 to 24 Å thick. Al's were up to 17% higher at 18 Å than at 24 Å with a denser k-mesh and wider smearing, and their dipoles were up to 3.5 times as large, or of the other sign. From 24 to 36 Å, four of Al's then stayed within ±3%, though their dipoles still moved by 10 to 28%. One on Ir(110) varied by ±9% from 18 to 30 Å, one on Pb(100) by ±10% from 18 to 24 Å, and one on Pb(111) by ±13% from 18 to 36 Å. On wide terraces of Cu and Ag, a k-mesh 1.7 times as dense each way moved them by 1 to 3%. Relaxing in each method moved those on Cu, Ru, Mo and TiN(100) by at most 0.5%. None of 13 steps found a lower structure when shaken in a cell twice as long.", "changes_in_PBEsol's_energy_per_period_in_numerical_checks": {"a slab about 13 Å thick in place of 18": "-14 meV (22%)", "a k-mesh about 1.25 times as coarse each way": "+10 meV (15%)", "the two flat slabs of the nearest thicknesses in place of the line through all": "-16 meV (25%)"}, "vicinal_face's_surface_energy_J_per_m2": {"r²SCAN+rVV10": 0.517, "PBEsol": 0.453, "RPBE": 0.253, "LDA": 0.51}, "vicinal_face's_work_function_eV": {"r²SCAN+rVV10": 3.88, "PBEsol": 3.84, "RPBE": 3.59, "LDA": 4.08}, "step_dipole_debye_per_period": {"r²SCAN+rVV10": 0.032, "PBEsol": 0.033, "RPBE": 0.038, "LDA": 0.03}, "change_in_PBEsol's_dipole_on_the_thinner_slab": "+0.077 debye (233%)", "in_PBEsol": {"missing_neighbours_per_period_beyond_the_terraces'": 1.0, "estimate_from_the_terrace's_energy_and_square_roots_of_neighbour_counts_meV_per_period": 87, "fall_in_the_step's_energy_by_relaxation_meV_per_period": 35, "slab": {"face": "(9 -1 1)", "atoms": {"Pb": 33}, "thickness_in_the_terrace's_layers": 7.3, "cell_ang": [[3.486, 0.0, 0.0], [1.743, 15.878, 0.0], [0.0, 0.0, 29.3]], "upper_face's_atoms_that_lack_neighbours": ["Pb at 1.74 7.33 23.13; 7 neighbours; moved by +0.00 -0.13 -0.17; bonds -2.9%", "Pb at 1.74 4.01 22.74; 8 neighbours; moved by +0.00 -0.01 -0.02; bonds -1.6%", "Pb at 1.74 0.57 22.20; 8 neighbours; moved by +0.00 -0.01 -0.03; bonds -1.5%", "Pb at 3.49 13.05 21.64; 8 neighbours; moved by +0.00 +0.05 -0.04; bonds -1.3%", "Pb at 3.49 9.51 21.21; 10 neighbours; moved by +0.00 -0.06 +0.06; bonds -0.3%"]}}, "terrace's_surface_energy_J_per_m2": {"r²SCAN+rVV10": 0.5, "PBEsol": 0.44, "RPBE": 0.241, "LDA": 0.495}, "terrace's_work_function_eV": {"r²SCAN+rVV10": 3.9, "PBEsol": 3.87, "RPBE": 3.61, "LDA": 4.1}, "bulk_lattices_ang": {"r²SCAN+rVV10": {"a": 4.96}, "PBEsol": {"a": 4.929}, "RPBE": {"a": 5.107}, "LDA": {"a": 4.885}}, "doubts": ["Some of these results are doubtful; see the notes after them."], "notes_on_the_results": {"doubts": ["A numerical check moves PBEsol's 64 meV by 16 meV, so the values may be off by about as much.", "The thinner slab moves PBEsol's dipole of 0.033 debye by 0.077, so the dipoles are only rough."]}, "run_times": ["r²SCAN+rVV10 fit of a bulk lattice, in VASP (1 atoms): 115 s on 16 vCPUs (Intel Xeon).", "PBEsol fit of a bulk lattice, in VASP (1 atoms): 33 s on 16 vCPUs (AMD EPYC).", "RPBE fit of a bulk lattice, in VASP (1 atoms): 45 s on 16 vCPUs (Intel Xeon).", "LDA fit of a bulk lattice, in VASP (1 atoms): 26 s on 16 vCPUs (Intel Xeon).", "PBEsol relaxation of a slab, in VASP (33 atoms): 3,124 s on 32 vCPUs (Intel Xeon).", "r²SCAN+rVV10 single point of a slab, in VASP (33 atoms): 1,797 s on 32 vCPUs (AMD EPYC).", "PBEsol relaxation of a slab, in VASP, 10 runs (3 to 24 atoms): 71 to 1,805 s each on 16 vCPUs (AMD EPYC, Intel Xeon).", "r²SCAN+rVV10 single point of a slab, in VASP, 9 runs (3 to 11 atoms): 123 to 2,550 s each on 16 vCPUs (AMD EPYC, Intel Xeon).", "PBEsol single point of a slab, in VASP, 2 runs (33 atoms): 626 to 1,150 s each on 32 vCPUs (AMD EPYC).", "PBEsol single point of a slab, in VASP, 10 runs (3 to 24 atoms): 74 to 971 s each on 16 vCPUs (AMD EPYC).", "RPBE single point of a slab, in VASP (33 atoms): 1,041 s on 32 vCPUs (AMD EPYC).", "RPBE single point of a slab, in VASP, 9 runs (3 to 11 atoms): 62 to 798 s each on 16 vCPUs (AMD EPYC, Intel Xeon).", "LDA single point of a slab, in VASP (33 atoms): 993 s on 32 vCPUs (Intel Xeon).", "LDA single point of a slab, in VASP, 9 runs (3 to 11 atoms): 41 to 580 s each on 16 vCPUs (AMD EPYC, Intel Xeon)."]}